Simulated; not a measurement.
{"formula": "YbZr2Ru3", "space_group": "P4/mmm", "property": "orbital make-up of the electronic states", "method": {"name": "r²SCAN, with Löwdin's projections of the states", "program": "our DFT code", "known_error": "In our tests on 61 crystals, our DFT code and VASP agreed within 0.05 eV on a centre and 1 point on a share nine times in ten, but another choice of orbitals often changes a share by 10 to 60% of itself, and typically moves a centre by 0.1 eV, or by 0.3 for an early metal's d and 0.7 for a metal's p."}, "notes": ["Our DFT code projects the states on free atoms' orbitals, made orthogonal by Löwdin's method, and our own script averages over energy, so counts and shares are approximate.", "A shell's centre is the mean energy of the middle 80% of its filled states, over all its element's atoms, and its marks are the means around their 10% and 90% points. Its count includes its share of the bonds, so a formally empty shell has one too.", "Energies are from the Fermi level, and states are counted down to −12 eV, or −17 for Yb 5d and Zr 4d. A shell may have gaps between its marks, so its centre is a mean and needn't be a level. Weight in a distant band can pull a mark far out, and the centre too.", "Densities of states are of both spins, and are converged to about 5%, except beside narrow peaks and in dips. Those at the Fermi level are averaged over about 0.1 eV, so beside a steep edge they take in its tail.", "The rest of the states lies in shells that aren't named, such as most elements' outer s, or in no orbital, as between the atoms. Most metals' empty p shells aren't projected on, so their neighbours' counts and shares take in part of that weight.", "The d shell of Yb is wide enough to take in part of the neighbours' states, so its weight in the filled states and at the Fermi level can be too high.", "These states are calculated without spin–orbit coupling, which would split Yb 4f.", "The remaining notes are on the crystal's structure and ground state.", "r²SCAN binds trivalent Yb too weakly, by about 0.6 eV for each Yb atom beyond its usual error, and divalent YbCl₂ by 0.4, in our tests against measurement. It also puts Yb's filled 4f levels too high, which narrows the gap of a compound of divalent Yb or closes it.", "r²SCAN can give a metal moments that are too large, or that the real one lacks, and can choose the wrong order."], "caution": "The crystal's structure or ground state is in some doubt; see the notes after the results.", "values": {"filled_shells": {"Yb 5d": {"electrons_per_atom": 2.1, "centre_eV": -2.1, "lower_mark_eV": -3.8, "upper_mark_eV": -0.5}, "Yb 4f": {"electrons_per_atom": 13.3, "centre_eV": -1.26, "lower_mark_eV": -1.9, "upper_mark_eV": -0.6}, "Zr 4d": {"electrons_per_atom": 2.9, "centre_eV": -2.53, "lower_mark_eV": -3.9, "upper_mark_eV": -0.8}, "Ru 4d": {"electrons_per_atom": 7.4, "centre_eV": -2.1, "lower_mark_eV": -3.5, "upper_mark_eV": -0.8}}, "states_at_the_fermi_level_per_eV_per_atom": 0.82, "mean_states_per_eV_per_atom_in_ranges_from_the_fermi_level": {"−1.5 to 0 eV": 2.2, "−0.3 to 0 eV": 0.61, "0 to 0.3 eV": 0.65, "0 to 1.5 eV": 0.51}, "shares_at_the_fermi_level_percent": {"Yb 4f": 54, "Ru 4d": 19, "Zr 4d": 9, "Yb 5d": 7, "the rest": 10}, "states_at_the_fermi_level_per_eV_per_atom_of_its_element": {"Yb 5d": 0.36, "Yb 4f": 2.64, "Zr 4d": 0.23, "Ru 4d": 0.32}}, "structure": {"cell": {"a": 3.272, "c": 9.952}, "sites": [["Yb", "1a", 0, 0, 0], ["Zr", "2g", 0, 0, 0.3339], ["Ru", "1d", 0.5, 0.5, 0.5], ["Ru", "2h", 0.5, 0.5, 0.1829]], "relaxed_in": "r²SCAN", "starting_structure": "a guess, made by putting other elements into another crystal's structure, and relaxing or resizing it with learned potentials"}, "ground_state": {"method": "r²SCAN", "program": "our DFT code", "energy_above_hull_meV_per_atom": 3, "magnetic_order": "antiferromagnetic", "kind_of_order_is_decided_in_this_method": false}, "notes_on_the_results": {"notes": ["Within 1.5 eV of the Fermi level the density of states, per eV and atom and averaged over about 0.1 eV, is highest (4.95) at −1.40 eV. It stays above half of that from −1.73 to −1.12 eV, which reaches beyond those 1.5 eV. Within 1.5 eV of the Fermi level it is lowest (0.21) at +0.65 eV.", "The remaining notes are on the crystal's structure and ground state.", "The magnetic order is undecided, since the lowest states are too close to rank with confidence."]}, "run_times": {"this_property": ["Our DFT code, r²SCAN single point with density of states (24 atoms, 132 k-points, 700-point k-mesh for the density of states, spin-polarised): 5.5 min on 16 vCPUs (Intel Xeon)."]}}